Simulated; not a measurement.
{"formula": "BiHfIrO6", "space_group": "P-31c", "property": "band gap", "method": {"name": "HSE06, without phonons or spin–orbit coupling", "program": "dft", "known_error": "In our one test on a magnet of a 4d or 5d metal HSE06's gap was about 2 eV wider than the measured one, and in 44 magnetic insulators of 3d metals it missed by 0.7 eV on average."}, "notes": ["Spin–orbit coupling, which is left out, may narrow or close this gap.", "In our tests on 266 insulators with bismuth, it took 0.45 eV off the gap in the median, and up to 1.7.", "HSE06's band edges were sought on its k-mesh, at points where the ground state's bands lie at or near their edges, and where its own levels pointed to a narrower gap. So a place that symmetry doesn't fix is usually taken from those bands, and is only rough.", "HSE06 with spin–orbit coupling isn't set up here for magnets.", "An atomic sphere holds only a third to three quarters of a 4d or 5d ion's spin.", "Coordinates of k are in the reciprocal axes of the conventional cell.", "The remaining notes are on the crystal's structure and ground state.", "Without a U, r²SCAN can turn an insulating oxide or halide with moments into a metal.", "The magnetic orders were compared without spin–orbit coupling, which is strong on Ir, and can change which is lowest.", "r²SCAN can give a metal moments that are too large, or that the real one lacks, and can choose the wrong order."], "caution": "Some of these results are doubtful; see the notes after them.", "values": {"band_gap_eV": 0.75, "gap_type": "direct", "valence_top_at": "near k = (0.46, −0.15, 0.41)", "conduction_bottom_at": "near k = (0.46, −0.15, 0.41)", "least_direct_gap_eV": 0.75, "band_gap_with_spin_orbit_eV": null, "sizes_of_the_largest_moments_within_atomic_spheres_μB": {"Ir": 0.91, "O": 0.14}}, "structure": {"cell": {"a": 5.308, "c": 9.919}, "sites": [["Bi", "2b", 0, 0, 0], ["Hf", "2c", "1/3", "2/3", 0.25], ["Ir", "2d", "2/3", "1/3", 0.25], ["O", "12i", 0.0154, 0.3686, 0.639]], "relaxed_in": "r²SCAN", "starting_structure": "a calculated one from the Alexandria database"}, "ground_state": {"method": "r²SCAN", "program": "dft", "energy_above_hull_meV_per_atom": 107, "band_gap_eV": 0.0, "band_gap_with_spin_orbit_eV": 0.0, "magnetic_order": "ferromagnetic"}, "notes_on_the_results": {"notes": ["Both edges belong to the minority spin.", "HSE06's state is the lower of two that were found with the d or f orbitals filled differently, by 16 meV per atom.", "HSE06 can hold up moments and open a false gap in a compound of a 4d or 5d metal that is really a metal, as many ruthenates and molybdates are.", "The structure was relaxed as a metal's, since r²SCAN leaves it no gap.", "The remaining notes are on the crystal's structure and ground state.", "The Ir ions lie on a symmetry axis and, by a rough count from the net moment, may have their d level partly filled. Uniform strains that split it led to no clearly lower state, but no run started from a Jahn–Teller distortion that alternates from ion to ion. So r²SCAN could have missed a gap that needs such a distortion, or an order of the orbitals or charges.", "Spin–orbit coupling takes the ground state's density of states at the Fermi level from 0.27 to 0.21 per eV per atom."]}, "run_times": {"this_property": ["HSE06 single point with band energies (18 atoms, 75 k-points, bands at 13 k-points, spin-polarised): 9.5 min on 16 vCPUs (AMD EPYC).", "PBEsol+U single point, 2 runs (18 atoms, 12 k-points, spin-polarised): 11 s to 1.9 min each on 4 vCPUs (AMD EPYC).", "PBEsol+U search for the lowest filling of the orbitals (18 atoms, 12 k-points, spin-polarised, light settings): 3.2 min on 4 vCPUs (AMD EPYC).", "PBEsol+U single point, 3 runs (18 atoms, 12 k-points, spin-polarised): 10 to 14 s each on 4 vCPUs (AMD EPYC), summing to 36 s.", "HSE06 single point with band energies, 6 runs (18 atoms, 75 k-points, spin-polarised): from 3.8 min (bands at 20 k-points) to 14 min (bands at 21 k-points) on 16 vCPUs (AMD EPYC), summing to 38 min.", "Together these used 13 vCPU-hours."]}}